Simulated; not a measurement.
{"formula": "Ti2RhAl", "space_group": "F-43m", "property": "relaxed structure and formation energy", "method": {"name": "r²SCAN", "program": "dft", "known_error": "On alloys and other crystals with few anions or none in our tests, it missed measured formation enthalpies by 0.05 eV per atom and volumes by 1.5% on average. Its competing phases and elements may have used any of our builds. Put on one zero, their energies agreed within 0.13 meV per atom in nine of ten, but about one magnetic run in fifty ended in another state."}, "notes": ["A learned potential took the relaxation's first steps, and DFT finished it. No distortion of lower symmetry was looked for, except any that an order of spins or orbitals brings, so the crystal may be unstable against one.", "The hull is built from a list of measured and predicted phases of these elements, in the same method. Most of those were relaxed by a learned potential and then loosely by DFT, which in a few left the potential's cell as it was.", "In our tests the cohesive energies of 22 transition metals missed by 0.4 eV per atom on average, and a compound carries its elements' errors in proportion.", "The states at the Fermi level are averaged over about 0.1 eV.", "A label such as Ti1 counts that element's sites, in the structure's order.", "The formation energy is relative to ω-Ti (lower in r²SCAN than its usual form), fcc Rh and fcc Al.", "Our list of phases has no other structure of this formula, so none was compared.", "r²SCAN can give a metal moments that are too large, or that the real one lacks, and can choose the wrong order."], "values": {"formation_energy_eV_per_atom": -0.659, "energy_above_hull_meV_per_atom": 72, "cohesive_energy_eV_per_atom": 5.26, "band_gap_eV": 0.0, "states_at_fermi_level_per_eV_per_atom": 0.75, "unenhanced_sommerfeld_coefficient_mJ_per_K2_per_mol_of_atoms": 1.78, "density_g_per_cm3": 6.18, "volume_Å3_per_atom": 15.16, "magnetic_order": "ferromagnetic", "kind_of_order_is_decided_in_this_method": true, "net_moment_μB_per_formula_unit": 2.09, "dimensions_of_bonding": 3, "is_polar": false, "nearest_neighbours_Å": {"Ti–Al": 2.7, "Ti–Rh": 2.7, "Ti–Ti": 2.7}, "neighbours": {"Ti1": "4 Ti at 2.70 Å, 4 Al at 2.70 Å and 6 Rh at 3.12 Å", "Ti2": "4 Rh at 2.70 Å, 4 Ti at 2.70 Å and 6 Al at 3.12 Å", "Rh": "10 Ti (4 at 2.70 and 6 at 3.12 Å) and 4 Al at 2.70 Å", "Al": "10 Ti (4 at 2.70 and 6 at 3.12 Å) and 4 Rh at 2.70 Å"}, "lowest_mixture_of_other_formulas": [{"formula": "Ti13Rh8Al9", "space_group": "R3m", "share_of_atoms": 0.75, "formation_energy_eV_per_atom": -0.801, "structure_is_by_analogy": true}, {"formula": "Ti2Rh", "space_group": "I4/mmm", "share_of_atoms": 0.15, "formation_energy_eV_per_atom": -0.667, "structure_is_from": "the Materials Project"}, {"formula": "Ti3Al", "space_group": "P6_3/mmc", "share_of_atoms": 0.1, "formation_energy_eV_per_atom": -0.296, "structure_is_from": "the Materials Project"}], "energy_above_that_mixture_meV_per_atom": 72}, "structure": {"cell": {"a": 6.237}, "sites": [["Ti", "4a", 0, 0, 0], ["Ti", "4c", 0.25, 0.25, 0.25], ["Rh", "4b", 0.5, 0.5, 0.5], ["Al", "4d", 0.75, 0.75, 0.75]], "relaxed_in": "r²SCAN", "before_relaxation": {"source": "a calculated one from the Open Quantum Materials Database", "space_group": "F-43m", "cell": {"a": 6.249}, "sites": [["Ti", "4a", 0, 0, 0], ["Ti", "4c", 0.25, 0.25, 0.25], ["Rh", "4b", 0.5, 0.5, 0.5], ["Al", "4d", 0.75, 0.75, 0.75]]}}, "run_times": {"relaxation_and_ground_state": ["The learned potential PET-MAD, first guess at the structure, which DFT may not use (4 atoms): 16 s on 4 vCPUs (AMD EPYC).", "r²SCAN single point, 10 runs: from 6 s (4 atoms, 8×8×8 k-mesh, light settings) to 45 s (16 atoms, 128 k-points, spin-polarised, light settings) on 4 vCPUs (Intel Xeon), summing to 3.7 min.", "r²SCAN single point, 3 runs (spin-polarised): from 12 s (16 atoms, 128 k-points, light settings) to 39 s (16 atoms, 360 k-points) on 16 vCPUs (Intel Xeon), summing to 76 s.", "r²SCAN relaxation (4 atoms, 9×9×9 k-mesh, spin-polarised, 4 steps): 15 s on 4 vCPUs (Intel Xeon).", "r²SCAN relaxation, 4 runs (spin-polarised): from 11 s (4 atoms, 3,456 k-points, 4 steps) to 66 s (16 atoms, 144 k-points, 8 steps) on 16 vCPUs (Intel Xeon), summing to 1.9 min.", "r²SCAN single point (4 atoms, 8×8×8 k-mesh, spin-polarised, light settings): 11 s on 4 vCPUs (Intel Xeon).", "r²SCAN single point with band energies, 2 runs (4 atoms, 3,456 k-points, spin-polarised): 21 s (bands at 16 k-points) and 30 s (bands at 132 k-points) on 4 vCPUs (Intel Xeon).", "Together these used 73 vCPU-minutes."]}}